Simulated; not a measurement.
{"formula": "TiTaNb2", "space_group": "P4/mmm", "property": "electric field gradients and quadrupole couplings", "method": {"name": "r²SCAN", "program": "dft", "known_error": "In our tests on 74 crystals, none a known magnet or with a U, 83 quadrupole couplings lay typically 10% from the measured ones, but small ones can be far off, and in four salts with nearly degenerate d orbitals Fe's Mössbauer splittings were mostly 1.6 to 3 times too large."}, "notes": ["The gradients are for atoms at rest. Vzz is the tensor's principal value of largest size. A coupling is the size of eQVzz/h, for the isotope's tabulated quadrupole moment Q (Stone, IAEA, INDC(NDS)-0833, 2021).", "Spin–orbit coupling is left out, which can move the gradients at and beside Ta. In our tests it moved some heavy elements' by next to nothing, and Bi's in Bi₂Se₃ by over half.", "The gradients are those of the magnetic state, whose order, uneven filling of the orbitals or slight distortion can give a site a gradient or an asymmetry that the structure's symmetry forbids. Where it makes a site's atoms differ, the largest is given. An NQR line leaves out the hyperfine field of that order, which would split it."], "caution": "Some of these results are doubtful; see the notes after them.", "structure": {"cell": {"a": 4.658, "c": 3.28}, "sites": [["Ti", "1a", 0, 0, 0], ["Ta", "1c", 0.5, 0.5, 0], ["Nb", "2e", 0, 0.5, 0.5]], "relaxed_in": "r²SCAN", "starting_structure": "a calculated one from the Alexandria database"}, "values": {"sites": {"Ti": {"Vzz_1e21_V_per_m2": 0.77, "asymmetry": 0.0, "isotope": "49Ti", "quadrupole_coupling_size_MHz": 4.61, "highest_NQR_line_MHz": 0.988}, "Ta": {"Vzz_1e21_V_per_m2": -5.6, "asymmetry": 0.0, "isotope": "181Ta", "quadrupole_coupling_size_MHz": 429, "highest_NQR_line_MHz": 91.9}, "Nb": {"Vzz_1e21_V_per_m2": -4.4, "asymmetry": 0.74, "Vzz_axis": "at right angles to c", "isotope": "93Nb", "quadrupole_coupling_size_MHz": 34.0, "highest_NQR_line_MHz": 5.41}}}, "ground_state": {"method": "r²SCAN", "program": "dft", "energy_above_hull_meV_per_atom": 53, "magnetic_order": "antiferromagnetic", "kind_of_order_is_decided_in_this_method": false}, "notes_on_the_results": {"notes": ["By Löwdin's projections, Nb's d orbitals hold 4.47 electrons, and dxy + dx²−y² − (dxz + dyz)/2 − dz² is −0.05, with z along the axis of Vzz. These counts move charge from anions to cations, so they compare only between sites with like neighbours, and to about 0.03 electron. A positive imbalance makes Vzz more positive, but uneven p orbitals, which aren't counted, often outweigh it.", "At Ti and Ta, a coarser mesh of k-points may change the gradient by up to a quarter, or by 0.04 × 10²¹ V/m² where it is small.", "The remaining notes are on the crystal's structure and ground state.", "The magnetic order is undecided, since the runs disagree on how the lowest states rank. DFT often gives a metal weak moments that the real one lacks, so this one's may not be real."]}, "run_times": {"this_property": ["r²SCAN single point with electric field gradients, 2 runs (8 atoms, spin-polarised): 37 s (1,280 k-points) and 54 s (2,704 k-points) on 16 vCPUs (Intel Xeon).", "r²SCAN single point (8 atoms, 1,372 k-points, spin-polarised): 43 s on 16 vCPUs (Intel Xeon).", "Together these used 36 vCPU-minutes."]}}